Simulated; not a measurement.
{"property": "formation energy and charge levels of a defect in a 2D semiconductor or insulator", "host": "monolayer InSe (GaSe type)", "formula": "InSe", "defect": "Hf on a site of In", "symbol": "Hf_In", "series": ["Atoms on a site of In, in monolayer InSe, with what is put in changing", "Monolayers with Hf on the site of a cation, with the host changing"], "method": "Plane-wave PAW DFT in our DFT code, on a free-standing monolayer that repeats only in its plane, with no symmetry and no vibrations. r²SCAN+rVV10 made 74 rough relaxations in a cell of 36 sites at one k-point, from different sites, remade bonds, random moves and net spins, and from the lowest neutral shapes among 120 relaxations in a learned potential. The search had no starts from the learned potential PET-MAD. In 3,051 other cases its starts gave a neutral form over 0.1 eV (4% of a typical gap) below the other first starts' in 1.0%, and such a form of another defect in 2.4%. That test covered only neutral states. r²SCAN+rVV10 relaxed the lowest few at each charge in the main cell of 144 sites at Γ, and HSE06, which has no dispersion here, relaxed the lowest few of those, and each charge's shape at the next. r²SCAN+rVV10 also tried HSE06's lowest. rev-vdW-DF2 relaxed only r²SCAN+rVV10's lowest, or failing that HSE06's. Each of these three functionals has its own lattice, which is held. Forces were brought under 0.025 eV/Å. The charges from −2 to +2 were tried. The screened hybrid is a single point on HSE06's structure. It is r²SCAN with a share of exact exchange that follows the sheet's calculated screening, from 14% at short range to 100% at long range. Spin–orbit coupling is only in the values that name it, which are single points with any moment along the normal. Each listed charge's lowest state in the main cell was tested by our DFT code's search for lower electronic states. A charged cell is corrected to a lone defect by our own form of the dielectric-slab correction (after Komsa and others, Phys. Rev. X 4, 031044), with r²SCAN+rVV10's static polarisabilities and the far atoms' potentials.", "lab_check_and_known_error": "This kind missed its lab check for levels, sites and ionisation energies, and passed it for the type of doping. The levels were measured by tunnelling in Mo and W dichalcogenides on substrates, while these sheets are free, and are themselves uncertain by 0.1 to 0.35 eV. With spin–orbit shifts added, HSE06's one-electron levels missed 21 measured depths by 0.30 eV on average (14% of the gap, against a mark of 10%), mostly by being shallower, and ordered 87% of clearly different pairs rightly. Its charge transition levels missed 12 by 0.29 eV (15%), the screened hybrid's by 0.27 (14%), and both ordered only 55% rightly. HSE06 had the measured type of doping in 24 of 26 cases, and the site, shape or spin in 10 of 14, some of them measured on thicker crystals, and two hosts' ionisation energies missed by 3% on average. Before doubtful measurements were set aside those were 25 of 29, 10 of 15 and, for three hosts, 6%. No formation energy was checked against a measurement. In r²SCAN+rVV10, and mostly in Mo and W dichalcogenides, a cell about twice as large moved formation energies and levels by 0.02 eV on average (under 1% of the mean energy or gap), though a shallow carrier's can move by 0.2. In that functional VASP repeated 49 formation energies to 0.02 eV on average (0.7% of their mean size), and 99 levels to under 0.01 eV (0.3% of the gap). In 59 cases from across this kind, a search with three times the starts found an HSE06 state that was over 0.1 eV lower (4% of a typical gap) at 10 of 195 charges, by up to 0.85 eV, though at none in a Mo or W dichalcogenide.", "definitions": "A defect counts as named while its guests stay near their sites and no other atom leaves its own by most of a bond. Other defects of the same atoms, such as swaps, weren't searched in full. Charge transition levels are thermodynamic, between the lowest shapes and spins found at each charge, and include the weakly screened energy of charging a sheet in vacuum. Of the band gaps, only the screened hybrid's and G₀W₀'s have that energy too, so a level just beyond another method's edge (a negative depth) can be inside a free sheet's gap. The screened hybrid's depths can be a few tenths of an eV too large, as its gap is mostly wider than G₀W₀'s and lacks spin–orbit coupling. A substrate or a dielectric would narrow the gap, and make donors and acceptors shallower. A carrier spreads over the cell if its mean weight on the outer half of the atoms is over 60% of that on all. A charge that is only such a carrier isn't counted, and a method that doesn't hold a charge has no value for its levels. A defect that is positive at mid-gap acts as a donor, and one that is negative as an acceptor, while a neutral one may still be a deep trap. There two charges are given where a level lies within 0.1 eV, and a neutral defect's spread carrier counts as given up. The screening length is 2π times the in-plane polarisability. One-electron levels are Kohn–Sham eigenvalues above that method's valence band, aligned by the far atoms with no charge correction. They're among the ten bands on either side of the last filled one, less those that spread over the cell. Without spin or spin–orbit coupling each holds two electrons. HSE06's solid reservoirs have r²SCAN+rVV10's cells, which are scaled to its own minimum unless they hold layers, chains or molecules. In a limit that is rich in one of the host's elements, the monolayer sets the other's, and no further compound is considered. A method in which the monolayer is unstable against its elements has no such limits. Heights count from the bent sheet, and nearest atoms are in Å from the defect's middle, with z along the normal. Moments are Hirshfeld's. A small v is a vacancy.", "notes": ["Hf_In(0) ended with another shape in rev-vdW-DF2 than it started with.", "In r²SCAN+rVV10 the level to the charge +2 lies well inside the valence band, and isn't listed.", "In r²SCAN+rVV10 the level to the charge -2 lies well inside the conduction band, and isn't listed.", "In HSE06 the charge -1 is stable over less than 0.15 eV, which is within the method's error."], "host_values": {"lattice_constants_Å": {"HSE06": [4.039], "r²SCAN+rVV10": [4.007], "rev-vdW-DF2": [4.049]}, "bonds_in_HSE06_Å": {"In–Se": [2.65], "In–In": [2.8]}, "band_gap_eV": {"HSE06": 2.27, "screened hybrid": 3.18, "r²SCAN+rVV10": 2.07, "rev-vdW-DF2": 1.46, "r²SCAN+rVV10 with spin–orbit coupling": 2.05, "G₀W₀ from r²SCAN, on HSE06's structure": 3.02}, "valence_band_from_the_vacuum_eV": {"HSE06": -6.43, "screened hybrid": -6.95, "r²SCAN+rVV10": -6.27, "rev-vdW-DF2": -6.16, "r²SCAN+rVV10 with spin–orbit coupling": -6.24}, "static_screening_length_in_r²SCAN+rVV10_Å": 40.1, "carriers_trapped_by_the_perfect_sheet": {"about": "In the same cells and methods, the sheet with no defect was searched for a pair of holes or of electrons that traps itself, from joined atoms and broken bonds, and in HSE06 for a single carrier, from a few distortions. A positive depth means that they are lower trapped than in the band, and a negative one that the state is metastable. No barrier to trapping was calculated, and none of this was checked against a measurement.", "states": [{"carriers": "a hole", "structure_in_HSE06": "No bond is made or broken. The largest moment is 0.09 μB, on Se.", "transition": "(+1/0)", "above_the_valence_band_eV": {"HSE06": -0.24, "screened hybrid": 0.2}}, {"carriers": "two holes", "structure_in_HSE06": "One In lies 1.09 Å outwards from a site of In, with 3 Se at 2.52 Å. One In lies 1.09 Å outwards from a site of In, with 3 Se at 2.52 Å. Those two sites are 2.80 Å apart, one above the other.", "transition": "(+2/0)", "above_the_valence_band_eV": {"HSE06": -0.41, "screened hybrid": -0.05, "r²SCAN+rVV10": -0.74}}]}, "formation_energy_eV_per_formula_unit": {"HSE06": -1.29, "r²SCAN+rVV10": -1.2, "rev-vdW-DF2": -0.89}}, "formation_energy_when_neutral_eV": {"caution": "Some of these results are doubtful; see the notes after them.", "from hcp Hf and solid In (I4/mmm)": {"HSE06": 0.59, "r²SCAN+rVV10": 0.63, "rev-vdW-DF2": 0.38}, "on the two limits": "They are lower bounds, since a guest's own compounds with the host's elements may form first, which can raise them by several eV.", "In-rich, with Hf from hcp Hf": {"HSE06": 0.59, "r²SCAN+rVV10": 0.63, "rev-vdW-DF2": 0.38}, "Se-rich, with Hf from hcp Hf": {"HSE06": -0.71, "r²SCAN+rVV10": -0.57, "rev-vdW-DF2": -0.51}, "notes_on_the_results": {"caution": ["In rev-vdW-DF2 a carrier spreads over the cell, unlike in HSE06."]}}, "charge_with_the_Fermi_level_at_mid_gap": {"HSE06": "+1", "screened hybrid": "+1", "r²SCAN+rVV10": "+1", "rev-vdW-DF2": "+1"}, "charges_stable_within_the_gap": {"HSE06": [1, 0, -1], "screened hybrid": [1, 0, -1]}, "charge_transition_levels": [{"transition": "(+1/0)", "caution": "Some of these results are doubtful; see the notes after them.", "from_the_vacuum_eV": {"HSE06": -4.78, "screened hybrid": -4.86, "r²SCAN+rVV10": -4.85, "rev-vdW-DF2": -5.03, "r²SCAN+rVV10 with spin–orbit coupling": -4.84}, "above_the_valence_band_eV": {"HSE06": 1.65, "screened hybrid": 2.08, "r²SCAN+rVV10": 1.42, "rev-vdW-DF2": 1.13, "r²SCAN+rVV10 with spin–orbit coupling": 1.4}, "below_the_conduction_band_eV": {"HSE06": 0.61, "screened hybrid": 1.09, "r²SCAN+rVV10": 0.65, "rev-vdW-DF2": 0.34, "r²SCAN+rVV10 with spin–orbit coupling": 0.65}, "notes_on_the_results": {"caution": ["In rev-vdW-DF2 a carrier spreads over the cell, unlike in HSE06."]}}, {"transition": "(0/-1)", "caution": "Some of these results are doubtful; see the notes after them.", "from_the_vacuum_eV": {"HSE06": -4.24, "screened hybrid": -4.23, "r²SCAN+rVV10": -4.28, "rev-vdW-DF2": -4.4, "r²SCAN+rVV10 with spin–orbit coupling": -4.27}, "above_the_valence_band_eV": {"HSE06": 2.2, "screened hybrid": 2.72, "r²SCAN+rVV10": 1.99, "rev-vdW-DF2": 1.75, "r²SCAN+rVV10 with spin–orbit coupling": 1.97}, "below_the_conduction_band_eV": {"HSE06": 0.07, "screened hybrid": 0.46, "r²SCAN+rVV10": 0.08, "rev-vdW-DF2": -0.29, "r²SCAN+rVV10 with spin–orbit coupling": 0.08}, "notes_on_the_results": {"caution": ["In rev-vdW-DF2 a carrier spreads over the cell, unlike in HSE06."]}}], "agreement_of_the_methods": "HSE06, r²SCAN+rVV10 and rev-vdW-DF2 agree on the sign of the formation energy from the elements, and span 0.25 eV, or 40% of the largest. HSE06, screened hybrid, r²SCAN+rVV10 and rev-vdW-DF2 agree on its charge at mid-gap. From the vacuum, the 4 functionals' (+1/0) levels span 0.25 eV, or 11% of HSE06's gap. From the vacuum, the 4 functionals' (0/-1) levels span 0.17 eV, or 7% of HSE06's gap.", "states": [{"charge": 1, "method": "HSE06", "net_spin_μB": 0, "structure": "One Hf lies 0.45 Å outwards from a site of In, with 3 Se at 2.51 Å and 1 In at 2.98 Å.", "Bader_charges_e": ["Hf +1.88"], "one_electron_levels_in_the_gap_eV": {"HSE06": [], "r²SCAN+rVV10 with spin–orbit coupling": ["1.81 (×2): empty", "1.92 (×2): empty"]}, "charge_correction_eV": 0.68, "nearest_atoms": ["Hf 0.00 0.00 1.85", "Se 2.07 -1.20 2.59", "Se -2.07 -1.20 2.59", "Se 0.00 2.39 2.60", "In 0.00 0.00 -1.14"]}, {"charge": 0, "method": "HSE06", "net_spin_μB": 1, "structure": "One Hf lies 0.43 Å outwards and 0.22 Å sideways from a site of In, with 3 Se at 2.55 (×2) and 2.60 Å and 1 In at 2.93 Å.", "largest_moments_μB": ["Hf 0.56", "In 0.09"], "Bader_charges_e": ["Hf +1.66"], "one_electron_levels_in_the_gap_eV": {"HSE06": ["1.62: up, filled, 47% on Hf, 28% on In, 25% on Se", "0.01: down, filled, 66% on Se, 34% on In"], "r²SCAN+rVV10 with spin–orbit coupling": ["0.00: filled", "1.53: filled"]}, "nearest_atoms": ["Hf 0.00 0.00 1.86", "In -0.14 -0.08 -1.07", "Se 1.94 -1.36 2.80", "Se -0.21 2.36 2.79", "Se -2.16 -1.24 2.61", "In 3.85 -0.07 1.36", "In 1.85 3.37 1.36", "In -2.20 -3.61 1.35", "In -4.23 -0.10 1.35", "In -2.27 3.41 1.36", "In 1.82 -3.67 1.37"], "next_states_found": [{"higher_by_eV": {"HSE06": 0.25}, "net_spin_μB": 1, "structure": "One Hf lies 0.44 Å outwards from a site of In, with 3 Se at 2.51 Å and 1 In at 2.99 Å."}]}, {"charge": -1, "method": "HSE06", "net_spin_μB": 0, "structure": "One Hf lies 0.54 Å outwards and 0.52 Å sideways from a site of In, with 3 Se at 2.47, 2.59 and 2.66 Å and 3 In at 3.01, 3.08 and 3.69 Å. Of the host's atoms, these have drawn apart: In–Se from 2.65 to 3.39 Å. The sheet bends by 0.2 Å across the cell.", "Bader_charges_e": ["Hf +1.79"], "one_electron_levels_in_the_gap_eV": {"HSE06": ["0.07: filled, 66% on Se, 34% on In", "0.21: filled, 63% on Se, 34% on In", "1.22: filled, 45% on In, 40% on Se, 15% on Hf"], "r²SCAN+rVV10 with spin–orbit coupling": ["0.07 (×2): filled", "0.22 (×2): filled", "1.21 (×2): filled"]}, "charge_correction_eV": 0.69, "nearest_atoms": ["Hf 0.00 0.00 2.05", "In -0.14 0.29 -0.95", "Se -0.32 2.60 2.51", "Se 1.96 -0.28 3.53", "Se -2.32 -0.88 2.76", "In 1.27 -2.70 1.26", "In 3.64 0.43 1.59", "In -4.32 0.41 1.45", "In -2.35 3.88 1.37", "In -2.32 -3.23 1.40", "In 1.75 3.90 1.42"], "next_states_found": [{"higher_by_eV": {"HSE06": 0.34}, "net_spin_μB": 2, "structure": "One Hf lies 0.50 Å outwards and 0.50 Å sideways from a site of In, with 3 Se at 2.49 and 2.63 (×2) Å and 3 In at 2.96 and 3.36 (×2) Å."}]}], "lowest_neutral_shapes_of_the_search": [{"method": "r²SCAN+rVV10, roughly, in the small cell", "above_the_lowest_eV": 0.0, "net_spin_μB": 1, "structure": "One Hf lies 0.41 Å outwards and 0.28 Å sideways from a site of In, with 3 Se at 2.54 (×2) and 2.58 Å and 3 In at 2.91 and 3.80 (×2) Å."}, {"method": "r²SCAN+rVV10, roughly, in the small cell", "above_the_lowest_eV": 0.5, "net_spin_μB": 1, "structure": "One Se lies 1.49 Å inwards and 0.48 Å sideways from a site of Se, with 3 In at 2.69, 2.71 and 2.80 Å and 1 Hf at 2.82 Å. One Hf lies 0.08 Å inwards and 0.41 Å sideways from a site of In, with 4 Se at 2.59 (×3) and 2.82 Å and 1 In at 2.89 Å. Those two sites are 4.67 Å apart."}], "run_times": ["r²SCAN+rVV10 single point in our DFT code (36 atoms): 12 s on 4 vCPUs (AMD EPYC).", "r²SCAN+rVV10 rough relaxations of the search, up to eight in turn, in our DFT code, 18 runs (36 atoms): 84 to 1,659 s each on 4 vCPUs (AMD EPYC 9755).", "relaxations with a learned potential, and not DFT (36 atoms): 7 s on one shared H100.", "r²SCAN+rVV10 single point in our DFT code, 5 runs (144 atoms): 79 to 271 s each on 16 vCPUs (AMD EPYC, AMD EPYC 9755, Intel Xeon 6975P-C).", "r²SCAN+rVV10 relaxation in our DFT code, 7 runs (144 atoms): 215 to 1,224 s each on 16 vCPUs (AMD EPYC 9755, Intel Xeon 6975P-C).", "r²SCAN+rVV10 relaxation in our DFT code, in which at least one calculation stopped for want of memory (144 atoms): 498 s on 16 vCPUs (AMD EPYC 9755).", "r²SCAN+rVV10 relaxation in our DFT code (144 atoms): 20 s on one H100.", "HSE06 single point in our DFT code (144 atoms): 15 s on one H200.", "HSE06 relaxation in our DFT code, 9 runs (144 atoms): 17 to 45 s each on one H100.", "HSE06 search for a lower electronic state in our DFT code, 3 runs (144 atoms): 64 to 77 s each on one H100.", "r²SCAN+rVV10 search for a lower electronic state in our DFT code, 3 runs (144 atoms): 649 to 1,014 s each on 16 vCPUs (AMD EPYC 9755).", "screened hybrid single point in our DFT code (144 atoms): 53 s on one H200.", "screened hybrid single point with a search for a lower electronic state in our DFT code, 3 runs (144 atoms): 72 to 261 s each on one H100.", "rev-vdW-DF2 single point in our DFT code (144 atoms): 48 s on 16 vCPUs (AMD EPYC).", "rev-vdW-DF2 relaxation with a search for a lower electronic state in our DFT code, 3 runs (144 atoms): 223 to 837 s each on 16 vCPUs (AMD EPYC 9755).", "r²SCAN+rVV10 spin–orbit single point in our DFT code (144 atoms): 18 s on one H200.", "r²SCAN+rVV10 spin–orbit single point with a search for a lower electronic state in our DFT code, 3 runs (144 atoms): 28 to 56 s each on one H100."]}